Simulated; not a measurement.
{"material": "amorphous SiO₂/largely crystalline HfO₂ with an oxide layer of 75% Na and 25% Sn", "family": "dipole layers between amorphous silica and largely crystalline hafnia", "design": {"dopant": "Sn", "codopant": "Na", "share": 75}, "added_cations_1e14_per_cm2": {"Na": 5.44, "Sn": 1.81}, "method": "Learned potentials made this structure. NEP89 quenched the two films, and PET-MAD relaxed them, and then, with every mass set to 25 u, melted the middle of the stack at 5000 K, held it at 3200 K for 4.5 ps, cooled it to 1400 K in 9 ps and then to 100 K, and relaxed it. r²SCAN at 500 eV (PAW, Γ point, dipole correction) then relaxed it for up to 12 steps, towards 0.12 eV/Å. Atoms tagged 0 stayed where the potentials put them, and those tagged 2 moved as one body. The undoped stacks' and crystalline oxides' values were calculated beforehand in the DFT code, with the same PAW files. A threshold shift is the vacuum step of a blank, which is the same stack with a layer of HfO₂, less this stack's.", "check_against_measurements": "This method missed its check: for six elements, differences between mean shifts were 0.32 V off, where 0.25 was allowed and predicting no change gives 0.44. That supports a large change's direction, and not its size. The other quantities are unchecked. No measured shift was compared for Na. No measured shift was compared for Sn.", "limits": "There is no silicon channel, gate metal or fixed charge, and the layer was put at the interface by hand. The potentials have no explicit long-range electrostatics. PET-MAD's energies favour large dipoles more than r²SCAN's do, so it probably exaggerates differences between layers. The slab's free faces can set its gap. The melt's height is fixed by an assumed volume for each oxide, which the added thickness mostly repeats.", "note": "This is one small glass. Its step scatters from glass to glass by 0.6 to 1.2 V, depending on the layer, so only the mean of many is a prediction. A state's shares are as the DFT code divides it among the atoms, and another division would give other shares.", "zero_of_the_shifts": "The blank only adds HfO₂ to HfO₂, which should shift nothing, yet its vacuum step lies 0.26 ± 0.05 V from that of the stack with no layer, for an unknown cause. So the zero of these shifts is unsure by about that much, and those from the blank were mostly more negative than the measured ones.", "threshold_shift_of_all_cells_V": {"mean": -1.238, "standard_error": 0.077, "cells": 121, "mean_from_the_stack_with_no_layer": -0.966}, "r2SCAN": {"vacuum_step_hafnia_less_silica_eV": -1.049, "slab_gap_eV": 3.312, "highest_filled_state_shares": {"O": 0.92, "Si": 0.0, "Hf": 0.01, "Na": 0.06, "Sn": 0.02}, "lowest_empty_state_shares": {"O": 0.54, "Si": 0.02, "Hf": 0.2, "Na": 0.04, "Sn": 0.21}, "threshold_shift_V": -0.879, "largest_force_left_eV_per_angstrom": 0.042, "dopants": {"Na": {"effective_coordination_number": 3.95, "oxygen_bond_angstrom": 2.29, "share_of_its_oxygens_on_Si": 0.6, "share_of_its_oxygens_on_Hf": 0.35}, "Sn": {"effective_coordination_number": 4.94, "oxygen_bond_angstrom": 2.026, "share_of_its_oxygens_on_Si": 0.27, "share_of_its_oxygens_on_Hf": 0.64}}, "Si_O_Si_bridges": 45, "oxygens_on_one_Si": 6, "O_O_bonds": 0}, "structure_from_the_learned_potentials": {"cell_angstrom": [10.5, 10.5, 28.0], "elements": "O O O O Si O O Si Si Si O O Si O O O O Si Si O O O O O Si Si O Si O O O O O Si Si Si O Si Si Si Si O O O O O O Si O O O O O O O O O O Si Si Si O O Si O O Si O O O Si O O O O O Hf O O Hf O O O O Hf O O O O O O O Hf O Hf O Hf O O Hf O O Hf Hf Hf Hf O Hf Hf O O Hf O O Hf O O O O O O Hf Hf O Hf O O O O O Hf Hf Hf O O Hf O Hf O O Hf O O O Na O O O Na Sn Na O Na Na Na O Sn O O", "tags": "101101000001100010010001011001010111111110001101100101011110111010010001211112222122122111112211122211121112211212122121211121121212222212211222111111111111111", "positions_angstrom": [[1.73, 6.39, 10.387], [8.428, 9.501, 7.232], [1.216, 2.424, 9.47], [2.23, 5.93, 12.898], [6.46, 1.243, 5.756], [8.61, 7.931, 12.063], [7.334, 5.438, 5.473], [0.918, 10.482, 6.27], [5.293, 10.36, 8.0], [8.407, 6.592, 5.931], [3.147, 2.494, 5.839], [10.239, 5.862, 12.37], [7.34, 8.15, 11.085], [2.041, 4.934, 5.809], [6.105, 4.55, 7.722], [6.341, 0.931, 7.348], [5.11, 10.303, 9.582], [0.314, 2.493, 8.082], [7.405, 8.448, 7.928], [1.948, 9.669, 9.828], [0.814, 1.424, 6.992], [8.409, 8.034, 5.1], [5.873, 8.886, 7.539], [4.779, 5.116, 10.04], [0.693, 5.272, 6.677], [5.261, 10.37, 11.185], [5.618, 1.412, 11.595], [3.574, 0.929, 5.884], [9.287, 2.164, 8.476], [5.28, 2.639, 9.287], [3.861, 0.274, 7.36], [3.817, 10.077, 11.835], [2.281, 0.068, 5.372], [0.555, 9.338, 9.04], [2.396, 7.029, 11.679], [0.946, 4.91, 12.909], [5.318, 5.414, 12.828], [0.442, 6.368, 9.37], [9.07, 1.23, 9.777], [9.269, 6.919, 13.205], [2.265, 9.95, 11.387], [7.872, 6.982, 7.423], [10.147, 10.115, 5.321], [5.003, 0.852, 5.086], [6.365, 9.306, 11.688], [10.428, 7.921, 9.405], [0.218, 3.897, 7.341], [6.414, 2.272, 10.416], [1.58, 0.91, 11.722], [9.927, 5.966, 5.906], [1.153, 6.205, 7.904], [6.56, 6.737, 10.897], [7.592, 0.254, 5.095], [4.0, 7.193, 11.468], [3.555, 4.084, 7.849], [7.488, 1.102, 9.958], [4.476, 6.262, 15.748], [7.074, 3.584, 10.953], [0.867, 2.237, 11.067], [6.264, 4.364, 6.091], [5.168, 6.027, 11.373], [9.933, 10.396, 9.56], [9.808, 5.333, 9.668], [4.898, 4.13, 8.763], [9.74, 1.98, 11.09], [6.743, 2.852, 5.641], [3.355, 4.049, 6.224], [1.132, 3.6, 11.912], [0.94, 9.397, 7.474], [4.732, 4.597, 5.535], [8.635, 9.6, 5.623], [7.644, 8.533, 9.528], [4.454, 9.473, 21.099], [9.473, 2.939, 16.813], [8.837, 0.723, 19.243], [6.438, 0.26, 15.661], [0.799, 6.051, 18.979], [7.222, 0.727, 22.859], [1.925, 9.472, 20.893], [0.682, 2.474, 22.481], [7.222, 7.73, 22.87], [8.924, 8.554, 16.484], [7.222, 4.222, 22.865], [4.779, 4.228, 22.907], [4.876, 0.589, 16.859], [4.779, 7.722, 22.91], [4.458, 2.476, 21.094], [7.289, 9.278, 18.116], [5.052, 8.99, 17.077], [8.816, 4.342, 19.317], [3.642, 3.813, 19.324], [0.31, 9.808, 17.135], [5.927, 2.474, 22.488], [9.701, 9.473, 21.102], [6.963, 8.798, 16.071], [4.519, 2.5, 17.321], [5.394, 2.749, 19.126], [4.78, 0.726, 22.91], [7.174, 5.982, 20.91], [5.926, 9.473, 22.491], [0.106, 6.039, 16.923], [5.64, 7.124, 18.891], [9.741, 2.532, 18.763], [0.677, 5.974, 22.484], [2.438, 2.513, 18.276], [2.003, 9.855, 18.329], [0.858, 1.284, 18.625], [3.339, 7.724, 21.379], [5.922, 5.975, 22.491], [2.539, 5.993, 18.229], [0.551, 4.352, 14.339], [8.586, 7.726, 21.392], [2.32, 8.184, 16.495], [7.172, 9.475, 20.906], [7.29, 5.978, 18.592], [4.456, 5.976, 21.091], [10.035, 4.228, 22.912], [6.406, 4.203, 18.464], [1.976, 7.727, 22.857], [5.761, 0.717, 18.702], [9.702, 5.978, 21.098], [3.856, 7.174, 17.372], [9.264, 9.29, 18.457], [3.269, 0.812, 19.326], [3.342, 4.225, 21.376], [6.279, 7.898, 14.468], [7.141, 6.563, 16.699], [1.929, 2.476, 20.893], [2.138, 3.229, 16.412], [1.976, 4.221, 22.85], [5.612, 9.132, 19.17], [3.344, 0.724, 21.376], [8.59, 4.226, 21.39], [10.036, 0.726, 22.91], [9.705, 2.478, 21.098], [0.681, 9.472, 22.483], [0.596, 8.059, 18.802], [8.593, 0.725, 21.388], [1.976, 0.722, 22.847], [8.196, 5.953, 13.885], [0.332, 7.969, 16.118], [1.926, 5.98, 20.897], [10.033, 7.722, 22.914], [7.178, 2.48, 20.904], [7.699, 5.336, 9.249], [2.912, 0.358, 16.838], [8.631, 7.478, 19.304], [6.25, 3.958, 15.042], [9.021, 4.24, 11.472], [6.364, 5.88, 14.803], [7.525, 2.46, 15.86], [0.831, 3.924, 18.616], [5.962, 3.292, 12.991], [4.1, 4.054, 15.746], [4.036, 7.846, 14.012], [10.271, 7.707, 14.229], [0.443, 4.151, 16.285], [3.497, 8.498, 19.071], [1.858, 8.53, 12.138]]}, "structure_after_r2SCAN": {"cell_angstrom": [10.5, 10.5, 28.0], "elements": "O O O O Si O O Si Si Si O O Si O O O O Si Si O O O O O Si Si O Si O O O O O Si Si Si O Si Si Si Si O O O O O O Si O O O O O O O O O O Si Si Si O O Si O O Si O O O Si O O O O O Hf O O Hf O O O O Hf O O O O O O O Hf O Hf O Hf O O Hf O O Hf Hf Hf Hf O Hf Hf O O Hf O O Hf O O O O O O Hf Hf O Hf O O O O O Hf Hf Hf O O Hf O Hf O O Hf O O O Na O O O Na Sn Na O Na Na Na O Sn O O", "tags": "101101000001100010010001011001010111111110001101100101011110111010010001211112222122122111112211122211121112211212122121211121121212222212211222111111111111111", "positions_angstrom": [[1.642, 6.374, 10.403], [8.428, 9.501, 7.232], [1.209, 2.421, 9.471], [2.102, 5.955, 12.919], [6.46, 1.243, 5.756], [8.536, 7.882, 12.052], [7.334, 5.438, 5.473], [0.918, 10.482, 6.27], [5.293, 10.36, 8.0], [8.407, 6.592, 5.931], [3.147, 2.494, 5.839], [10.111, 5.779, 12.326], [7.269, 8.132, 11.088], [2.041, 4.934, 5.809], [6.105, 4.55, 7.722], [6.341, 0.931, 7.348], [5.094, 10.295, 9.577], [0.314, 2.493, 8.082], [7.405, 8.448, 7.928], [1.917, 9.65, 9.832], [0.814, 1.424, 6.992], [8.409, 8.034, 5.1], [5.873, 8.886, 7.539], [4.734, 5.12, 10.018], [0.693, 5.272, 6.677], [5.222, 10.361, 11.18], [5.595, 1.402, 11.57], [3.574, 0.929, 5.884], [9.287, 2.164, 8.476], [5.254, 2.626, 9.267], [3.861, 0.274, 7.36], [3.774, 10.078, 11.813], [2.281, 0.068, 5.372], [0.531, 9.327, 9.032], [2.304, 7.031, 11.682], [0.848, 4.894, 12.898], [5.149, 5.315, 12.79], [0.39, 6.36, 9.347], [9.056, 1.222, 9.764], [9.12, 6.807, 13.173], [2.222, 9.943, 11.39], [7.872, 6.982, 7.423], [10.147, 10.115, 5.321], [5.003, 0.852, 5.086], [6.337, 9.32, 11.69], [10.384, 7.915, 9.371], [0.218, 3.897, 7.341], [6.393, 2.258, 10.387], [1.551, 0.905, 11.726], [9.927, 5.966, 5.906], [1.153, 6.205, 7.904], [6.458, 6.739, 10.934], [7.592, 0.254, 5.095], [3.903, 7.172, 11.46], [3.555, 4.084, 7.849], [7.475, 1.098, 9.938], [4.273, 5.992, 15.775], [7.023, 3.581, 10.926], [0.848, 2.228, 11.064], [6.264, 4.364, 6.091], [5.068, 6.011, 11.372], [9.909, 10.384, 9.544], [9.752, 5.322, 9.601], [4.898, 4.13, 8.763], [9.723, 1.963, 11.081], [6.743, 2.852, 5.641], [3.355, 4.049, 6.224], [1.118, 3.593, 11.905], [0.94, 9.397, 7.474], [4.732, 4.597, 5.535], [8.635, 9.6, 5.623], [7.605, 8.496, 9.532], [4.172, 9.273, 21.007], [9.236, 2.731, 16.704], [8.565, 0.534, 19.146], [6.188, 0.048, 15.577], [0.466, 5.833, 18.917], [6.941, 0.526, 22.767], [1.643, 9.271, 20.801], [0.401, 2.273, 22.389], [6.941, 7.529, 22.778], [8.669, 8.389, 16.391], [6.94, 4.022, 22.773], [4.498, 4.027, 22.815], [4.613, 0.377, 16.757], [4.497, 7.521, 22.818], [4.176, 2.275, 21.002], [7.022, 9.052, 18.049], [4.777, 8.79, 17.01], [8.581, 4.167, 19.215], [3.37, 3.598, 19.23], [0.05, 9.63, 17.071], [5.646, 2.274, 22.396], [9.419, 9.272, 21.01], [6.7, 8.589, 16.007], [4.266, 2.284, 17.236], [5.122, 2.532, 19.042], [4.499, 0.526, 22.818], [6.892, 5.782, 20.818], [5.644, 9.273, 22.399], [-0.211, 5.832, 16.873], [5.373, 6.919, 18.801], [9.486, 2.324, 18.663], [0.396, 5.774, 22.392], [2.184, 2.303, 18.169], [1.745, 9.653, 18.244], [0.602, 1.087, 18.55], [3.058, 7.523, 21.287], [5.64, 5.774, 22.399], [2.213, 5.783, 18.164], [0.43, 4.323, 14.313], [8.305, 7.525, 21.3], [2.096, 7.96, 16.431], [6.89, 9.275, 20.814], [7.036, 5.772, 18.511], [4.175, 5.775, 20.999], [9.753, 4.027, 22.82], [6.118, 4.018, 18.44], [1.694, 7.527, 22.765], [5.487, 0.497, 18.608], [9.421, 5.777, 21.006], [3.598, 6.915, 17.368], [8.988, 9.097, 18.365], [3.012, 0.606, 19.24], [3.061, 4.025, 21.284], [5.971, 7.696, 14.421], [6.929, 6.372, 16.628], [1.648, 2.276, 20.801], [1.882, 3.025, 16.308], [1.694, 4.02, 22.758], [5.335, 8.939, 19.088], [3.063, 0.524, 21.284], [8.309, 4.026, 21.299], [9.754, 0.525, 22.818], [9.423, 2.277, 21.006], [0.399, 9.271, 22.391], [0.318, 7.847, 18.668], [8.311, 0.525, 21.296], [1.694, 0.521, 22.755], [8.006, 5.865, 13.811], [0.103, 7.779, 16.106], [1.645, 5.78, 20.805], [9.752, 7.522, 22.822], [6.896, 2.279, 20.812], [7.628, 5.403, 9.268], [2.644, 0.168, 16.764], [8.383, 7.263, 19.219], [6.101, 3.773, 14.972], [8.994, 4.167, 11.376], [6.166, 5.698, 14.754], [7.374, 2.132, 15.601], [0.576, 3.71, 18.52], [5.827, 3.232, 12.905], [3.9, 3.808, 15.637], [3.674, 7.564, 14.195], [10.128, 7.56, 14.201], [0.201, 3.974, 16.22], [3.22, 8.273, 19.013], [1.788, 8.536, 12.143]]}, "run_times": ["melt and quench of 2 cells with the learned potential PET-MAD, 64 runs (159 atoms): 3,221 to 5,228 s each on 4 vCPUs (AMD EPYC, Intel Xeon).", "r²SCAN relaxation, 124 runs (159 atoms): 97 to 925 s each on 16 vCPUs (AMD EPYC, Intel Xeon).", "HSE06 single point, 4 runs (159 atoms): 355 to 766 s each on 16 vCPUs (AMD EPYC, Intel Xeon)."]}